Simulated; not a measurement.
{"formula": "Cs2MnF6", "space_group": "Fm-3m", "property": "electric field gradients and quadrupole couplings", "method": {"name": "r²SCAN+U (U = 1.7 eV on Mn)", "program": "dft", "known_error": "In our tests on 74 crystals, none a known magnet or with a U, 83 quadrupole couplings lay typically 10% from the measured ones, but small ones can be far off, and in four salts with nearly degenerate d orbitals Fe's Mössbauer splittings were mostly 1.6 to 3 times too large."}, "notes": ["The gradients are for atoms at rest. Vzz is the tensor's principal value of largest size.", "The gradients are those of the magnetic state, whose order, uneven filling of the orbitals or slight distortion can give a site a gradient or an asymmetry that the structure's symmetry forbids. Where it makes a site's atoms differ, the largest is given.", "The remaining notes are on the crystal's structure and ground state.", "In our tests on five chlorides and bromides, the gap in r²SCAN with a U was up to 1.5 eV too narrow. We have tested no fluoride, whose gap may be several eV too narrow.", "r²SCAN+U can choose the wrong magnetic order, or give one to a crystal that really has none."], "caution": "The crystal's structure or ground state is in some doubt; see the notes after the results.", "structure": {"cell": {"a": 8.945}, "sites": [["Cs", "8c", 0.25, 0.25, 0.25], ["Mn", "4a", 0, 0, 0], ["F", "24e", 0.203, 0, 0]], "relaxed_in": "r²SCAN+U (U = 1.7 eV on Mn)", "starting_structure": "a calculated one from the Materials Project"}, "values": {"sites": {"Cs": {"Vzz_1e21_V_per_m2": 0.0}, "Mn": {"Vzz_1e21_V_per_m2": 0.0}, "F": {"Vzz_1e21_V_per_m2": 12.9, "asymmetry": 0.0, "Vzz_axis": "along ⟨100⟩ (towards a neighbouring Mn)"}}}, "ground_state": {"method": "r²SCAN+U", "program": "dft", "energy_above_hull_meV_per_atom": 0, "magnetic_order": "ferromagnetic", "kind_of_order_is_decided_in_this_method": false}, "notes_on_the_results": {"notes": ["Among the atoms of F, Vzz lies along 3 different directions.", "By Löwdin's projections, F's p orbital along the axis of Vzz holds 1.73 electrons, and the two across it 1.91 each on average. These counts move charge from anions to cations, so they compare only between sites with like neighbours, and to about 0.03 electron. In our tests an imbalance of under 0.2 electron followed the gradient poorly.", "The remaining notes are on the crystal's structure and ground state.", "The magnetic order is undecided, since the lowest states are too close to rank with confidence.", "The gap depends on the order: in r²SCAN+U and on the same k-points, another state, with opposed spins and no net moment, has a gap that is 0.12 eV wider."]}, "run_times": {"this_property": ["r²SCAN+U single point with electric field gradients (9 atoms, 6×6×6 k-mesh, spin-polarised): 18 s on 4 vCPUs (AMD EPYC).", "r²SCAN+U single point (9 atoms, 6×6×6 k-mesh, spin-polarised): 16 s on 4 vCPUs (AMD EPYC).", "Together these used 2.3 vCPU-minutes."]}}